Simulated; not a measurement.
{"formula": "YTiRu2", "space_group": "P4/mmm", "property": "electric field gradients and quadrupole couplings", "method": {"name": "r²SCAN", "program": "dft", "known_error": "In our tests on 74 crystals, 83 quadrupole couplings of various elements lay typically 10% from the measured ones, and within 25% four times in five, though small ones can be far off."}, "notes": ["The gradients are for atoms at rest. Vzz is the tensor's principal value of largest size. A coupling is the size of eQVzz/h, for the isotope's tabulated quadrupole moment Q (Stone, IAEA, INDC(NDS)-0833, 2021)."], "caution": "Some of these results are doubtful; see the notes after them.", "values": {"sites": {"Y": {"Vzz_1e21_V_per_m2": -4.3, "asymmetry": 0.0}, "Ti": {"Vzz_1e21_V_per_m2": 0.41, "asymmetry": 0.0, "Vzz_axis": "along c", "isotope": "49Ti", "quadrupole_coupling_size_MHz": 2.45, "highest_NQR_line_MHz": 0.525}, "Ru": {"Vzz_1e21_V_per_m2": 2.07, "asymmetry": 0.0, "isotope": "101Ru", "quadrupole_coupling_size_MHz": 23.0, "highest_NQR_line_MHz": 6.91}}}, "structure": {"cell": {"a": 3.19, "c": 6.622}, "sites": [["Y", "1a", 0, 0, 0], ["Ti", "1b", 0, 0, 0.5], ["Ru", "2h", 0.5, 0.5, 0.2815]], "relaxed_in": "r²SCAN", "starting_structure": "a calculated one from the Alexandria database"}, "ground_state": {"method": "r²SCAN", "program": "dft", "energy_above_hull_meV_per_atom": 74, "magnetic_order": "none"}, "notes_on_the_results": {"notes": ["At Y and Ru, a coarser mesh of k-points may change the gradient by up to a quarter, or by 0.04 × 10²¹ V/m² where it is small."]}, "run_times": {"this_property": ["r²SCAN single point with electric field gradients (4 atoms, 14,872 k-points): 13 s on 16 vCPUs (AMD EPYC).", "r²SCAN single point with electric field gradients (4 atoms, 5,776 k-points): 13 s on 4 vCPUs (AMD EPYC).", "Together these used 4.3 vCPU-minutes."]}}